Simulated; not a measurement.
{"formula": "Ca3Ir2Si4", "space_group": "C2/m", "property": "plasma frequency and Fermi velocity", "method": {"name": "r²SCAN", "program": "The DFT code and BoltzTraP2 26.3.1", "known_error": "In our tests on 28 metals, its plasma frequencies missed the measured ones by 13% in the median and were mostly too high, most of all in the magnets Fe and FeSn, at 1.7 and 2.6 times the measured."}, "notes": ["BoltzTraP2 interpolated the bands from 853 irreducible k-points. The sums over the Fermi surface are at 300 K, without spin–orbit coupling. The plasma frequency is Drude's, unscreened. All electrons are taken to have one mean free path λ, which isn't calculated. Correlations that make electrons heavier are left out."], "structure": {"cell": {"a": 11.078, "b": 4.142, "c": 8.019, "beta": 106.98}, "sites": [["Ca", "2a", 0, 0, 0], ["Ca", "4i", 0.3933, 0, 0.3068], ["Ir", "4i", 0.307, 0, 0.6424], ["Si", "4i", 0.111, 0, 0.409], ["Si", "4i", 0.2715, 0, 0.9197]], "relaxed_in": "r²SCAN", "starting_structure": "a calculated one from the Alexandria database"}, "values": {"plasma_frequency_eV": 3.12, "rms_fermi_velocity_1e5_m_per_s": 4.04, "resistivity_times_mean_free_path_1e-16_ohm_m2": 21.7, "lowest_plasma_frequency_eV": 2.17, "highest_plasma_frequency_eV": 3.78, "resistivity_times_mean_free_path_along_best_axis_1e-16_ohm_m2": 15.5, "resistivity_times_mean_free_path_along_worst_axis_1e-16_ohm_m2": 38.4}, "ground_state": {"method": "r²SCAN", "program": "dft", "energy_above_hull_meV_per_atom": 68, "magnetic_order": "none"}, "notes_on_the_results": {"notes": ["The plasma frequency is 3.78 eV along b, 3.20 at 9° from [10−1] and 2.17 at 21° from the normal to the ab plane, with a root mean square of 3.12. On their own k-mesh, these sums have 0.45 states per eV and atom at the Fermi level.", "The resistivity times λ is 15.5 × 10⁻¹⁶ Ω m² along b, 21.0 at 18° from a and 38.4 at 18° from the normal to the ab plane, with a harmonic mean of 21.7."]}, "run_times": {"this_property": ["r²SCAN single point with band energies, 5 runs (9 atoms, 240 k-points): from 8 s (bands at 134 k-points) to 15 s (bands at 853 k-points) on 16 vCPUs (AMD EPYC), summing to 56 s.", "BoltzTraP2, band interpolation and Boltzmann transport, 3 runs (9 atoms, 4 bands): from 5 s (134 irreducible k-points) to 5 s (853 irreducible k-points) on 4 vCPUs, summing to 15 s.", "Together these used 16 vCPU-minutes."]}}